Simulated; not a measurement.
{"formula": "CeRu2P2", "space_group": "I4/mmm", "property": "plasma frequency and Fermi velocity", "method": {"name": "r²SCAN", "program": "The DFT code and BoltzTraP2 26.3.1", "known_error": "In our tests on 28 metals, its plasma frequencies missed the measured ones by 13% in the median and were mostly too high, most of all in the magnets Fe and FeSn, at 1.7 and 2.6 times the measured."}, "notes": ["BoltzTraP2 interpolated the bands from 264 irreducible k-points. The sums over the Fermi surface are at 300 K, without spin–orbit coupling. The plasma frequency is Drude's, unscreened. All electrons are taken to have one mean free path λ, which isn't calculated. Correlations that make electrons heavier are left out.", "These are the figures of the magnetic order that is given, and can change much with that order.", "Where Ce's 4f states lie at the Fermi level, their correlation can make the real velocity and plasma frequency far lower.", "The remaining notes are on the crystal's structure and ground state.", "r²SCAN leaves the 4f electron of trivalent Ce at the Fermi level, which can make an insulator a metal. A partly filled 4f shell has several states in r²SCAN, and a calculation can end in one that is up to 0.1 eV per atom above the lowest.", "r²SCAN can give a metal moments that are too large, or that the real one lacks, and can choose the wrong order."], "caution": "The crystal's structure or ground state is in some doubt; see the notes after the results.", "structure": {"cell": {"a": 4.059, "c": 9.802}, "sites": [["Ce", "2a", 0, 0, 0], ["Ru", "4d", 0, 0.5, 0.25], ["P", "4e", 0, 0, 0.3714]], "relaxed_in": "r²SCAN", "starting_structure": "a calculated one from the Materials Project"}, "values": {"plasma_frequency_eV": 2.73, "rms_fermi_velocity_1e5_m_per_s": 2.86, "resistivity_times_mean_free_path_1e-16_ohm_m2": 21.3, "lowest_plasma_frequency_eV": 2.47, "highest_plasma_frequency_eV": 3.19, "resistivity_times_mean_free_path_along_best_axis_1e-16_ohm_m2": 18.5, "resistivity_times_mean_free_path_along_worst_axis_1e-16_ohm_m2": 22.9, "spin_polarisation_of_current_percent": -43}, "ground_state": {"method": "r²SCAN", "program": "dft", "energy_above_hull_meV_per_atom": 0, "magnetic_order": "ferromagnetic", "kind_of_order_is_decided_in_this_method": false}, "notes_on_the_results": {"notes": ["The plasma frequency is 2.47 eV in the ab plane and 3.19 along c, with a root mean square of 2.73.", "The resistivity times λ is 22.9 × 10⁻¹⁶ Ω m² in the ab plane and 18.5 along c, with a harmonic mean of 21.3.", "The mean plasma frequency is 1.46 eV for the majority spin and 2.31 eV for the minority spin, which add in squares. In these sums the two spins have 0.36 and 0.20 states per eV and atom, with root-mean-square velocities of 1.92 and 4.01 × 10⁵ m/s. With one relaxation time, the current's spin polarisation is 43%, in favour of the minority spin.", "The remaining notes are on the crystal's structure and ground state.", "Learned potentials relaxed some other structures of this formula and put them higher, and DFT didn't calculate them, so one may still be lower.", "The magnetic order is undecided, since the lowest states are too close to rank with confidence."]}, "run_times": {"this_property": ["r²SCAN single point with band energies (5 atoms, 1,152 k-points, bands at 89 k-points, spin-polarised): 66 s on 4 vCPUs (AMD EPYC).", "r²SCAN single point with band energies, 2 runs (5 atoms, 1,152 k-points, spin-polarised): 22 s (bands at 264 k-points) and 22 s (bands at 320 k-points) on 16 vCPUs (AMD EPYC).", "BoltzTraP2, band interpolation and Boltzmann transport, 2 runs (5 atoms): 10 s (11 bands, 264 irreducible k-points) and 12 s (12 bands, 89 irreducible k-points) on 4 vCPUs (AMD EPYC).", "Together these used 18 vCPU-minutes."]}}